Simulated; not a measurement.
{"formula": "Sr5Au2O8", "space_group": "I4/mmm", "property": "electronic permittivity and Born charges", "method": {"name": "HSE06 perturbation theory, with the ions held, on the structure from r²SCAN", "program": "dft", "known_error": "In our tests of HSE06 on 19 crystals without moments, the electronic permittivity was typically 2% from the measured one, and at worst 35% too low."}, "notes": ["The indices and the reflectance, at normal incidence, hold well below the gap and above the vibrations, and the polarisability is by Clausius and Mossotti's relation. A single permittivity is a mean over directions, and the single index and the reflectance follow from the mean electronic permittivity. The principal indices are listed lowest first, and the birefringence is their spread.", "Tensors have x along a and y in the plane of a and b, and a Born tensor is that of the atom at its site's listed position, with a row for each direction of the field. An element's sites are numbered in the structure's order.", "The structure's stability wasn't tested in HSE06.", "The values leave out spin–orbit coupling.", "The remaining notes are on the crystal's structure and ground state.", "In our tests on compounds of Rh, Ir, Pd, Pt or Au with oxygen or a halogen, the gap in r²SCAN was typically 30 to 50% narrower than HSE06's, which may itself be too wide."], "values": {"electronic_permittivity": 4.04, "refractive_index": 2.01, "principal_refractive_indices": [1.909, 2.06, 2.06], "birefringence": 0.151, "reflectance_below_the_gap": 0.113, "electronic_polarisability_Å3_per_formula_unit": 27.1, "electronic_permittivity_tensor": [[4.24, 0, 0], [0, 4.24, 0], [0, 0, 3.65]], "born_charges_e": [{"site": "Sr1", "mean": 3.1, "tensor": [[3.42, 0, 0], [0, 3.42, 0], [0, 0, 2.47]]}, {"site": "Sr2", "mean": 2.51, "tensor": [[2.41, -0.97, 0], [-0.97, 2.41, 0], [0, 0, 2.72]]}, {"site": "Au", "mean": 1.42, "tensor": [[2.15, 0, 0], [0, 2.15, 0], [0, 0, -0.05]]}, {"site": "O", "mean": -2.0, "tensor": [[-1.68, 0, 0], [0, -2.67, -0.16], [0, -0.1, -1.65]]}]}, "structure": {"cell": {"a": 8.315, "c": 6.526}, "sites": [["Sr", "2a", 0, 0, 0], ["Sr", "8h", 0.2774, 0.2774, 0], ["Au", "4d", 0, 0.5, 0.25], ["O", "16n", 0, 0.2565, 0.2385]], "relaxed_in": "r²SCAN", "starting_structure": "a calculated one from the Materials Project"}, "ground_state": {"method": "r²SCAN", "program": "dft", "energy_above_hull_meV_per_atom": 0, "magnetic_order": "none"}, "run_times": {"this_property": ["HSE06 single point (15 atoms, 3×3×3 k-mesh): 11 s on 16 vCPUs (AMD EPYC).", "HSE06 DFPT permittivity and Born charges with their ground state (15 atoms, 3×3×3 k-mesh, further k-points of its own for the field's response): 54 s on 16 vCPUs (AMD EPYC).", "Together these used 17 vCPU-minutes."]}}